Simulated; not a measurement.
{"formula": "ScTiSb", "space_group": "P4/nmm", "property": "relaxed structure and formation energy", "method": {"name": "r²SCAN", "program": "dft", "known_error": "On compounds other than oxides and halides in our tests, it missed measured formation enthalpies by 0.06 eV per atom and volumes by 1.6% on average. Its competing phases and elements may have used one too. Put on one zero, their energies agreed within 0.13 meV per atom in nine of ten, but about one magnetic run in fifty ended in another state."}, "notes": ["A learned potential took the relaxation's first steps, and DFT finished it. No distortion of lower symmetry was looked for, except any that an order of spins or orbitals brings, so the crystal may be unstable against one.", "The values with spin–orbit coupling rest on a further run, with no atom moved and the spins started along c. All the others leave it out.", "The hull is built from a list of measured and predicted phases of these elements, in the same method. Most of those were relaxed by a learned potential and then loosely by DFT, which in a few left the potential's cell as it was.", "In our tests the cohesive energies of 22 transition metals missed by 0.4 eV per atom on average, and a compound carries its elements' errors in proportion.", "The states at the Fermi level are averaged over about 0.1 eV.", "Our list of phases has no other structure of this formula, so none was compared.", "r²SCAN can give a metal moments that are too large, or that the real one lacks, and can choose the wrong order."], "caution": "Some of these results are doubtful; see the notes after them.", "values": {"formation_energy_eV_per_atom": -0.815, "energy_above_hull_meV_per_atom": 0, "cohesive_energy_eV_per_atom": 4.57, "band_gap_eV": 0.0, "states_at_fermi_level_per_eV_per_atom": 0.73, "unenhanced_sommerfeld_coefficient_mJ_per_K2_per_mol_of_atoms": 1.73, "density_g_per_cm3": 5.66, "volume_Å3_per_atom": 20.98, "magnetic_order": "antiferromagnetic", "kind_of_order_is_decided_in_this_method": true, "net_moment_μB_per_formula_unit": 0.0, "formation_energy_with_spin_orbit_eV_per_atom": -0.813, "band_gap_with_spin_orbit_eV": 0.0, "states_at_fermi_level_with_spin_orbit_per_eV_per_atom": 0.73, "dimensions_of_bonding": 3, "is_polar": false, "nearest_neighbours_Å": {"Ti–Sb": 2.87, "Ti–Ti": 2.87, "Sc–Sb": 2.94}, "neighbours": {"Sc": "5 Sb (4 at 2.94 and 1 at 2.95 Å), 4 Ti at 3.34 Å and 4 Sc at 3.69 Å", "Ti": "4 Ti at 2.87 Å, 4 Sb at 2.87 Å and 4 Sc at 3.34 Å [cuboctahedron]", "Sb": "4 Ti at 2.87 Å and 5 Sc (4 at 2.94 and 1 at 2.95 Å)"}, "lowest_mixture_of_other_formulas": [{"formula": "ScTi2Sb", "space_group": "Cmcm", "share_of_atoms": 0.667, "formation_energy_eV_per_atom": -0.636, "structure_is_by_analogy": true}, {"formula": "ScSb", "space_group": "Fm-3m", "share_of_atoms": 0.333, "formation_energy_eV_per_atom": -1.121, "structure_is_from": "the Materials Project"}], "energy_above_that_mixture_meV_per_atom": -17}, "structure": {"origin_choice": 2, "cell": {"a": 4.059, "c": 7.641}, "sites": [["Sc", "2c", 0.25, 0.25, 0.348], ["Ti", "2a", 0.75, 0.25, 0], ["Sb", "2c", 0.25, 0.25, 0.7343]], "relaxed_in": "r²SCAN", "before_relaxation": {"source": "a calculated one from the Alexandria database", "space_group": "P4/nmm", "origin_choice": 2, "cell": {"a": 4.073, "c": 7.613}, "sites": [["Sc", "2c", 0.25, 0.25, 0.3449], ["Ti", "2a", 0.75, 0.25, 0], ["Sb", "2c", 0.25, 0.25, 0.7347]]}}, "notes_on_the_results": {"notes": ["The formation energy is relative to hcp Sc (ferromagnetic in r²SCAN, unlike the real metal; the moments lower it by about 40 meV per atom), ω-Ti (lower in r²SCAN than its usual form) and rhombohedral Sb.", "The relaxed crystal is itself among the listed phases, one from Alexandria.", "In its magnetic order, a distortion strains the crystal by up to 0.8% and shifts atoms by up to 0.02 Å, which is averaged out in the structure that is given."]}, "run_times": {"relaxation_and_ground_state": ["The learned potential PET-MAD, first guess at the structure, which DFT may not use (6 atoms): 13 s on 4 vCPUs (AMD EPYC).", "r²SCAN single point, 16 runs: from 9 s (6 atoms, 384 k-points, light settings) to 33 s (6 atoms, 720 k-points, spin-polarised) on 4 vCPUs, summing to 5.4 min.", "r²SCAN single point, 7 runs (spin-polarised): from 14 s (12 atoms, 192 k-points, light settings) to 55 s (24 atoms, 128 k-points, light settings) on 16 vCPUs (AMD EPYC), summing to 3.0 min.", "r²SCAN relaxation, 2 runs (6 atoms, 294 k-points, spin-polarised, 5 steps): 18 to 37 s each on 4 vCPUs.", "r²SCAN relaxation (12 atoms, 168 k-points, spin-polarised, 5 steps): 28 s on 16 vCPUs (AMD EPYC).", "r²SCAN single point with band energies (12 atoms, 400 k-points, bands at 265 k-points, spin-polarised): 45 s on 16 vCPUs (AMD EPYC).", "r²SCAN single point with density of states (12 atoms, 80 k-points, 640-point k-mesh for the density of states, spin-polarised): 32 s on 16 vCPUs (AMD EPYC).", "r²SCAN+SOC single point with density of states (12 atoms, 80 k-points, 640-point k-mesh for the density of states): 5.1 min on 16 vCPUs (AMD EPYC).", "Together these used 3.1 vCPU-hours."]}}